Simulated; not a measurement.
{"formula": "CaMg2N2", "space_group": "P-3m1", "property": "point defect", "of": {"defect": "Mg vacancy"}, "method": {"name": "r²SCAN supercell at one k-point, searched from several starting structures in PBEsol, corrected for its size, and set against HSE06's band edges", "program": "VASP 6.6.1, with our DFT code for the band edges and the permittivity, and pydefect 0.10.1 for the correction", "known_error": "This sort of defect wasn't checked systematically, but donors' levels deeper than 0.1 eV were 0.4 eV from measured ones on average, and anion vacancies' 0.6 eV, and localised holes were up to 0.8 eV too deep; formation energies were 0.5 eV off for Schottky and Frenkel pairs, nearly all in halides, and a like calculation of neutral oxygen vacancies was 0.8 eV off."}, "notes": ["Charges from +4 to −2 were calculated, in a supercell of 90 atoms whose images lie 10.6 Å apart. There, at one mean-value k-point, away from Γ, VASP relaxed 30 defect structures with PBEsol, and then, with r²SCAN, the best at each charge that the defect held. A relaxation stops, often at its first step in the second functional, once it is predicted to gain under 4 meV more in the first or 8 meV in the second, and that gain is counted. One that runs out of steps may have up to 50 meV left. The size correction (after Kumagai and Oba) uses a static permittivity of 13 to 21 by axis.", "Aligned by the mean electrostatic potential, HSE06's valence-band top lies 0.53 eV below r²SCAN's, and its conduction-band bottom 0.04 eV below r²SCAN's, whose gap is 2.77 eV with the supercell's settings. Unless it is said below, a deep level stays put while those edges move, so its depth changes by that edge's shift.", "At a charge of 0 or above, the vacancy's holes can bond the anions around it in many ways. So further starting structures brought those anions together, or moved one towards the empty site. The most promising new structures, if any, were also relaxed in r²SCAN, and count where it finds them clearly lower. A still lower one isn't ruled out.", "The remaining notes are on the crystal's structure and ground state.", "The gap in r²SCAN is typically 20 to 30% too narrow, by our tests."], "caution": "Some of these results are doubtful; see the notes after them.", "values": {"host_band_gap_eV": 3.25, "stable_charges": null, "transition_levels": [{"charges": "0/-1", "above_valence_band_eV": null, "below_conduction_band_eV": null}, {"charges": "-1/-2", "above_valence_band_eV": 1.1, "below_conduction_band_eV": 2.15, "kind": "hole localised at the defect"}], "formation_energy_with_fermi_level_at_valence_band_top_eV": {"+3": 2.78, "0": null, "-1": 3.92, "-2": 5.01}, "formation_energy_with_fermi_level_in_mid_gap_eV": 1.76, "growth_for_these_energies": {"favours_the_defect": "most", "chemical_potentials_from_elements_at_0_K_eV": {"Mg": -0.97}, "in_equilibrium_with": ["N₂ gas at 1000 K and 1 bar", "solid Ca₃N₂ from the Materials Project"]}, "opposite_growth": {"chemical_potentials_from_elements_at_0_K_eV": {"Mg": -0.04}, "in_equilibrium_with": ["solid Mg₃N₂ from the Materials Project", "solid CaMg₂ from the Materials Project"], "adds_to_formation_energy_eV": 0.93}, "unpaired_electrons": {"-1": 1, "-2": 0}, "capture_of_a_carrier": {"charge_before": -1, "captures": "electron", "zero_phonon_line_eV": 2.15, "relaxation_energy_eV": 0.59, "mean_phonon_energy_meV": 53, "huang_rhys_factor": 11.1, "classical_barrier_to_nonradiative_capture_eV": 1.04, "emission_peak_if_radiative_eV": 1.57, "emission_width_at_300_K_eV": 0.47}}, "structure": {"cell": {"a": 3.53, "c": 6.056}, "sites": [["Ca", "1a", 0, 0, 0], ["Mg", "2d", "1/3", "2/3", 0.3598], ["N", "2d", "1/3", "2/3", 0.7331]], "relaxed_in": "r²SCAN", "starting_structure": "a calculated one from the Materials Project"}, "ground_state": {"method": "r²SCAN", "program": "our DFT code", "energy_above_hull_meV_per_atom": 0, "magnetic_order": "none"}, "notes_on_the_results": {"notes": ["The level (0/−1) isn't given: a further hole may well be held like the one before it, but this method can't show how deeply. At the level (−1/−2) the hole is localised on a single N (one with 3 Ca and 3 Mg neighbours). Its energy is taken from the orbital that it empties, in the distorted cell with that orbital filled, since r²SCAN would spread it out, and moves with the valence-band top from r²SCAN to HSE06.", "At a charge of −2, its 4 nearest N (at first 2.11 to 2.26 Å away) move about 0.2 Å outwards. At a charge of +3, with one unpaired electron and 56% of the atoms' spin on five N, one Ca and two Mg, one N atom nearby moves 2.4 Å, into the empty site, and then has 2 N at 1.36 Å. At a charge of −1 the defect has the localised hole. 57% of its orbital is on one N, with 16% in all on two more N nearby. The first N's 3 bonds to Mg, of 2.08 to 2.15 Å, lengthen by between 0.03 and 0.06 Å, and its 3 bonds to Ca, of 2.44 Å, lengthen by between 0.06 and 0.15 Å.", "At a charge of +4 it or the atoms near it can rearrange, but the best such structure that was found misses being stable by 0.19 eV where it comes nearest: one N atom nearby moves 2.2 Å, into the empty site, and then has 2 N at 1.33 Å.", "At a charge of −1 the defect can capture an electron from the conduction-band bottom, which frees 2.15 eV. The atoms then move, by 1.7 amu^½ Å in mass-weighted distance, and give 0.59 eV to phonons, so the emission peaks at 1.57 eV. Of that relaxation, 0.24 eV is the correction for the cell's size, mostly for the ions' polarisation beyond it. The motion and its forces are only those within the cell. By the forces that set off that motion, the phonons' mean energy is 53 meV, and so the Huang–Rhys factor is 11. That makes the band 0.42 eV wide at half its height in the cold, and 0.47 eV at 300 K. The two states' parabolas cross 1.0 eV up, which is the classical barrier to capture without light. Any error in HSE06's gap passes into these energies. Stiff modes rule the phonons' mean energy, so the Huang–Rhys factor is a lower bound. In our tests in GaN, this method's emission peaks were 0.15 to 0.9 eV too low.", "These further numbers aren't settled. By r²SCAN's own states, at +4, +3, +2, +1, 0, −1 and −2, without the trapped one, (0/−1) lies 1.77 eV inside the valence band, and (+3/−1) lies 0.31 eV above the valence-band top.", "The closed shell at a charge of +2 came out unstable beside a stable open one, from whose structure it wasn't started. So a lower form or spin of it may have been missed, and its energy and levels aren't settled. Whether a charge more positive than 0 is stable isn't known, since that turns on an energy that this method can't give.", "These numbers aren't settled, and are only for information. The charges that came out stable are +3, −1 and −2. With the Fermi level at the valence-band top, the formation energy came out at 2.96 eV at a charge of +4, 3.64 eV at +2, 4.35 eV at +1 and 3.88 eV or less at 0. A bound isn't a run's energy, but that of the next charge with a weakly bound carrier added. Counted from the valence-band top, the runs put the level (+3/−1) at 0.28 eV.", "N₂ is taken as no richer than at 1000 K and 1 bar, and all else is at 0 K. With the Fermi level less than 0.75 eV below the conduction-band bottom its energy is below zero, so it would form until it had pushed the Fermi level back.", "Only the nearest neighbours are listed, so longer bonds may be left out. HSE06 often makes so wide a gap too narrow, by a few tenths of an eV or, in the widest, by over 2 eV, so levels may lie further from one edge or both than is given, and one just inside the true gap may be missed. The edges' error also passes into the formation energies of charged states, and of those with a shallow or localised carrier."]}, "run_times": {"this_property": ["Our DFT code, r²SCAN single point (5 atoms, 196 k-points): 4 s on 4 vCPUs (AMD EPYC).", "Our DFT code, HSE06 single point with band energies (5 atoms, 196 k-points, bands at 2 k-points): 14 s on 16 vCPUs (AMD EPYC).", "Our DFT code, r²SCAN single point with band energies (5 atoms, 320 k-points, bands at 4 k-points): 5 s on 4 vCPUs (AMD EPYC).", "Our DFT code, r²SCAN DFPT Γ-point phonons, permittivity and Born charges with their ground state (5 atoms, 288 k-points, further k-points of its own for the field's response): 13 s on 16 vCPUs (AMD EPYC).", "pydefect, finite-size charge corrections, 38 runs: 2 to 4 s each on 4 vCPUs (AMD EPYC), summing to 96 s.", "Its runs, timed or not, include those on the perfect crystal, and any on an element, but not those behind its hull of competing phases."]}}